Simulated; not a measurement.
{"property": "migration barrier of a dopant or an impurity", "host": "GaP", "host_structure": "zinc-blende", "guest": "Cl", "defect": "interstitial Cl", "charge": 1, "unpaired_electrons": 0, "choice_of_charge": "A rough first look in r²SCAN tried the charges +1 and −1. This one was taken as the lowest of those over part of the gap. It needn't be the stable one at a given Fermi level.", "definition": "The highest point of the lowest path that was found on which the guest can travel without end in at least one direction, counted from the defect's lowest form (a form is a relaxed local minimum), at a fixed charge and spin. As for diffusion in equilibrium, the path needn't pass through that form, though a guest that starts there has to get out of it first. The guest may take a host atom's site while that atom stays beside it (within 3.3 Å for the lowest form, unless the path has a lower one, and about 4.7 Å on the way, or 0.3 Å more in the larger cell). It leaves out the energy to form the defect, and any trapping at others.", "method": "Plane-wave PAW DFT in our DFT code, on the host's r²SCAN lattice, with the supercell fixed and all atoms free. Forms were relaxed from many starts and joined by climbing-image elastic bands, in r²SCAN at 420 eV, in 64 sites with 2×2×2 k-points. The search then went on from its low forms and hops in 216 sites with one mean-value k-point. In all it took 64 relaxations and 42 bands in r²SCAN. r²SCAN's barrier is from single points on the deciding structures, at 520 eV with 2×2×2 k-points. HSE06's adds to each of those the change from r²SCAN to HSE06 in the 64-site cell, where both relaxed the forms and the bands. HSE06 had no search of its own. The barrier has no spin polarisation. Single points at 420 eV, with the searches' k-points, then tested the lowest form and the highest saddle against r²SCAN's triplet and, if that lay under 2.5 eV above, against a start with opposite spins. Warnings about magnetism can come from those. A charged cell has a uniform background, and no correction, which would nearly cancel in a barrier. There is no zero-point, thermal, spin–orbit or added dispersion term.", "known_errors": "Against measured barriers of interstitials, r²SCAN missed 13 in covalent semiconductors, mostly silicon, by 0.11 eV on average (at worst 0.75 too low); 5 of H, Li and He in TiO₂, SnO₂ and In₂O₃ by 0.42 eV on average (at worst 1.15 too low); and 10 loosely measured ones, most in nitrides, by 0.43 eV on average (at worst 1.15 too low). HSE06 did about as well. None was of a halogen or in HfO₂, ZrO₂ or Al₂O₃, and a measured barrier can include trapping or be along a harder direction. The search can miss a lower form or path. A second one, with other random starts and twice the effort, moved 3 of 97 barriers by over 0.1 eV. VASP, on the same structures, came within 0.02 eV of 18 r²SCAN barriers of closed-shell defects in hosts with a gap, on average, and 0.11 at worst.", "migration_barrier_eV": {"r2SCAN": 1.14, "HSE06": 1.31}, "r2SCAN_barrier_is_for_travel": "in all three dimensions", "directions": {"about": "These are r²SCAN's as relaxed, and those by extent count from form A. Directions and planes are in the conventional cell, and stand for their equivalents, which together may span more dimensions than one path does. All but the lowest had a lighter search, and so are upper bounds.", "r2SCAN_barriers_by_extent_of_travel_eV": {"in all three dimensions": 1.08}}, "path": {"about": "Structures and energies here are r²SCAN's as relaxed, before the final single points, and energies count from form A. A letter stands for all of a form's copies by symmetry, and a hop may be taken either way. Up to five of the lowest forms are listed, with those on the path. Other atoms than those named may lie well off their sites. A hop's end can differ from its form's energy, since with few k-points the copies do, and since nearly alike structures count as one form.", "forms": {"A": {"r2SCAN_energy_eV": 0.0, "is": "Cl between the sites. Nearest to the guest are 1 P at 2.08 Å and 1 Ga at 2.28 Å."}, "B": {"r2SCAN_energy_eV": 2.6, "is": "Cl between the sites. Nearest to the guest are 4 Ga at 2.43 to 2.46 Å and 6 P at 2.84 to 2.88 Å."}}, "hops": [{"hop": 1, "between": ["A", "A"], "largest_moves": "P by 1.3 Å and Cl by 1.3 Å", "r2SCAN_energies_along_it_eV": [-0.06, 0.01, 0.19, 1.08, 0.31, -0.01, 0.03, -0.06]}, {"hop": 2, "between": ["A", "A"], "largest_moves": "Ga by 1.3 Å and Cl by 1.1 Å", "r2SCAN_energies_along_it_eV": [-0.08, 0.43, 1.02, 0.66, 0.12, -0.08], "is_the_highest": true}, {"hop": 3, "between": ["A", "A"], "largest_moves": "Cl by 1.4 Å", "r2SCAN_energies_along_it_eV": [-0.06, -0.01, 0.04, -0.03, -0.08]}], "a_sequence_of_hops_that_repeats": [1, 2, 3], "at_the_highest_saddle": "Nearest to the guest are 1 Ga at 2.21 Å and 2 P at 2.37 Å."}, "r2SCAN_as_relaxed_by_sites_in_the_supercell_eV": {"64": 1.17, "216": 1.08, "64, for the larger cell's form and saddle": 1.17}, "structures": {"about": "The cells are the host's r²SCAN ones. The atoms are those within 4.5 Å of the guest, in Å from it, as r²SCAN relaxed them. The saddle needn't lie beside the lowest form.", "space_group": "F-43m (216)", "conventional_cell_ang": [[5.451, 0.0, 0.0], [0.0, 5.451, 0.0], [0.0, 0.0, 5.451]], "supercell_ang": [[0.0, -16.353, 0.0], [-16.353, 0.0, 0.0], [0.0, 0.0, -16.353]], "lowest_form": ["Cl 0.00 0.00 0.00", "P 1.45 -1.44 0.39", "Ga -0.86 0.88 -1.92", "P -1.97 1.98 -0.13", "Ga -0.36 -2.56 1.52", "Ga 2.57 0.37 1.51", "P -1.73 -0.97 2.65", "P 0.98 1.74 2.65", "Ga -3.13 0.42 1.27", "Ga -0.40 3.14 1.27", "P -1.86 -0.95 -2.89", "P 0.97 1.87 -2.89", "Ga 2.43 -2.42 -1.50", "P -1.73 -3.68 -0.05", "Ga -0.38 0.39 4.03", "P 3.69 1.74 -0.05", "Ga -3.12 -2.30 -1.39", "Ga 2.31 3.13 -1.39"], "highest_saddle": ["Cl 0.00 0.00 0.00", "Ga 0.00 -2.21 0.00", "P -1.67 0.23 1.67", "P 1.67 0.23 -1.67", "Ga 0.05 1.46 -2.83", "Ga -2.83 1.46 0.05", "Ga -0.04 1.46 2.84", "Ga 2.84 1.46 -0.04", "P 1.36 2.71 1.36", "P -1.36 2.71 -1.36", "P -1.49 -2.92 -1.49", "P 1.49 -2.92 1.49", "Ga -2.73 -1.29 -2.73", "Ga 2.74 -1.29 2.74", "Ga 0.00 4.09 0.00", "Ga -2.81 -1.44 2.81", "Ga 2.81 -1.44 -2.81", "P -4.09 0.02 -1.33", "P -1.33 0.02 -4.09", "P 1.33 0.02 4.09", "P 4.09 0.02 1.33"]}, "warnings_in_any_run_including_those_set_aside": {"cutoff_below_recommended": "The cutoff of 420 eV is below the recommended 500 eV.", "barrier_in_doubt": "The path is highest at an end point, so it has no barrier, to the accuracy of force_tolerance.", "neb_end_point": "The last end point has a residual force of 0.0715 eV/Å, so the barrier from this end point is underestimated.", "lost_moment": "An atom or the cell lost its initial magnetic moment."}, "run_times": ["a first look at one charge, with several r²SCAN relaxations side by side, in our DFT code (65 atoms): 473 s on 16 vCPUs (AMD EPYC).", "a stretch of the search, which is many r²SCAN relaxations and elastic bands, in our DFT code, 3 runs (65 to 217 atoms): 1,001 to 6,256 s each on 16 vCPUs (AMD EPYC).", "r²SCAN single point, in our DFT code, 2 runs (65 atoms): 47 to 48 s each on 16 vCPUs (AMD EPYC).", "r²SCAN single point, at the higher cutoff and on the finer mesh, in our DFT code, 3 runs (217 atoms): 339 to 393 s each on 16 vCPUs (AMD EPYC).", "relaxations in r²SCAN and then in HSE06, in our DFT code (65 atoms): 177 s on 16 vCPUs (AMD EPYC).", "elastic bands in r²SCAN and then in HSE06, with their ends' relaxations, in our DFT code, 2 runs (65 atoms): 688 to 952 s each on 16 vCPUs (AMD EPYC).", "HSE06 single point, in our DFT code (65 atoms): 152 s on 16 vCPUs (AMD EPYC).", "r²SCAN single points that test a closed shell against spin-polarised states, in our DFT code (217 atoms): 662 s on 16 vCPUs (AMD EPYC).", "r²SCAN and HSE06 single points that test a closed shell against spin-polarised states, in our DFT code, 2 runs (65 atoms): 859 to 908 s each on 16 vCPUs (AMD EPYC)."]}